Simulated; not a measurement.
{"formula": "Sc3Ni7Si4", "space_group": "C2/m", "property": "orbital make-up of the electronic states", "method": {"name": "r²SCAN, with Löwdin's projections of the states", "program": "our DFT code", "known_error": "In our tests on 61 crystals, our DFT code and VASP agreed within 0.05 eV on a centre and 1 point on a share nine times in ten, but another choice of orbitals often changes a share by 10 to 60% of itself, and typically moves a centre by 0.1 eV, or by 0.3 for an early metal's d and 0.7 for a metal's p."}, "notes": ["Our DFT code projects the states on free atoms' orbitals, made orthogonal by Löwdin's method, and our own script averages over energy, so counts and shares are approximate.", "A shell's centre is the mean energy of the middle 80% of its filled states, over all its element's atoms, and its marks are the means around their 10% and 90% points. Its count includes its share of the bonds, so a formally empty shell has one too.", "Energies are from the Fermi level, and states are counted down to −12 eV, or −17 for Sc 3d and Si 3p. A shell may have gaps between its marks, so its centre is a mean and needn't be a level. Weight in a distant band can pull a mark far out, and the centre too.", "Densities of states are of both spins, and are converged to about 5%, except beside narrow peaks and in dips. Those at the Fermi level are averaged over about 0.1 eV, so beside a steep edge they take in its tail.", "The rest of the states lies in shells that aren't named, such as most elements' outer s, or in no orbital, as between the atoms. Most metals' empty p shells aren't projected on, so their neighbours' counts and shares take in part of that weight.", "The d shell of Sc is wide enough to take in part of the neighbours' states, so its weight in the filled states and at the Fermi level can be too high."], "structure": {"cell": {"a": 14.063, "b": 3.704, "c": 8.668, "beta": 125.26}, "sites": [["Sc", "2a", 0, 0, 0], ["Sc", "4i", 0.3248, 0, 0.3301], ["Ni", "2c", 0, 0, 0.5], ["Ni", "4i", 0.1651, 0, 0.425], ["Ni", "4i", 0.3114, 0, 0.9731], ["Ni", "4i", 0.4912, 0, 0.7137], ["Si", "4i", 0.1116, 0, 0.8274], ["Si", "4i", 0.3359, 0, 0.7296]], "relaxed_in": "r²SCAN", "starting_structure": "a calculated one from the Alexandria database"}, "values": {"filled_shells": {"Sc 3d": {"electrons_per_atom": 2.0, "centre_eV": -2.49, "lower_mark_eV": -6.5, "upper_mark_eV": -0.3}, "Ni 3d": {"electrons_per_atom": 8.9, "centre_eV": -2.33, "lower_mark_eV": -3.9, "upper_mark_eV": -1.1}, "Si 3p": {"electrons_per_atom": 3.2, "centre_eV": -3.82, "lower_mark_eV": -5.9, "upper_mark_eV": -0.9}}, "states_at_the_fermi_level_per_eV_per_atom": 0.57, "mean_states_per_eV_per_atom_in_ranges_from_the_fermi_level": {"−1.5 to 0 eV": 0.81, "−0.3 to 0 eV": 0.65, "0 to 0.3 eV": 0.6, "0 to 1.5 eV": 0.48}, "shares_at_the_fermi_level_percent": {"Ni 3d": 46, "Sc 3d": 23, "Si 3p": 21, "the rest": 10}, "states_at_the_fermi_level_per_eV_per_atom_of_its_element": {"Sc 3d": 0.61, "Ni 3d": 0.52, "Si 3p": 0.42}}, "ground_state": {"method": "r²SCAN", "program": "our DFT code", "energy_above_hull_meV_per_atom": 48, "magnetic_order": "none"}, "notes_on_the_results": {"notes": ["Within 1.5 eV of the Fermi level the density of states, per eV and atom and averaged over about 0.1 eV, is highest (1.74) at the lower end of that range. Within 1.5 eV of the Fermi level it is lowest (0.28) at +1.40 eV."]}, "run_times": {"this_property": ["Our DFT code, r²SCAN single point with density of states (14 atoms, 10×10×10 k-mesh, 19×19×19 k-mesh for the density of states): 3.4 min on 16 vCPUs (AMD EPYC)."]}}